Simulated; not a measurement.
{"formula": "MgSiAsP", "space_group": "Cc", "property": "point defect", "of": {"defect": "As on P's site"}, "method": {"name": "HSE06 supercell at one k-point, with the atoms held where r²SCAN left them after a search in PBEsol, and corrected for its size", "program": "VASP 6.6.1, with our DFT code for the band gap and the permittivities, and pydefect 0.10.1 for the correction", "known_error": "This sort of defect wasn't checked systematically, but donors' levels deeper than 0.1 eV were 0.3 eV from measured ones on average, and anion vacancies' 0.5 eV."}, "notes": ["Charges from +2 to −2 were calculated, in a supercell of 48 atoms whose images lie 10.5 Å apart. There, at one mean-value k-point, away from Γ, VASP relaxed 14 defect structures with PBEsol, and then, with r²SCAN, the best at each charge that the defect held. A relaxation stops, often at its first step in the second functional, once it is predicted to gain under 4 meV more in the first or 8 meV in the second, and that gain is counted. One that runs out of steps may have up to 50 meV left. The size correction (after Kumagai and Oba) uses a static permittivity of 10.4 to 10.7 by axis.", "VASP then ran HSE06 on one of the defect's structures and on the perfect cell, with the atoms held. Those are the states that were stable in r²SCAN or might become so, and the hybrid hasn't tested any other charge. The valence-band top is the perfect cell's highest level, moved by r²SCAN's step from its k-point to the true top, and the gap of 1.9 eV is HSE06's by our DFT code.", "An electron that might trap itself beside it wasn't sought. Only the nearest neighbours are listed, so longer bonds may be left out.", "The remaining notes are on the crystal's structure and ground state.", "The gap in r²SCAN is typically 20 to 30% too narrow, by our tests."], "structure": {"cell": {"a": 8.232, "b": 8.232, "c": 6.594, "beta": 127.78}, "sites": [["Mg", "4a", 0, 0.1317, 0], ["Si", "4a", 0.0118, 0.3802, 0.4996], ["As", "4a", 0.1519, 0.1429, 0.7494], ["P", "4a", 0.1127, 0.3969, 0.2502]], "relaxed_in": "r²SCAN", "starting_structure": "a calculated one from the Open Quantum Materials Database"}, "values": {"host_band_gap_eV": 1.86, "stable_charges": [0], "transition_levels": []}, "ground_state": {"method": "r²SCAN", "program": "our DFT code", "energy_above_hull_meV_per_atom": 2, "magnetic_order": "none"}, "notes_on_the_results": {"notes": ["The defect is neutral at every Fermi level, with no level found in the gap. No positive state was found to be stable in the gap. No negative state was found to be stable in the gap.", "Counting from the valence-band top, the study from r²SCAN's energies, in the same gap, has no level in the gap.", "At a charge of 0, it has 2 Si at 2.35 Å and 2 Mg at 2.60 Å, where P had 2 Si at 2.26 Å and 2 Mg at 2.55 Å."]}, "run_times": {"this_property": ["Our DFT code, r²SCAN single point (8 atoms, 60 k-points): 7 s on 4 vCPUs (AMD EPYC).", "Our DFT code, HSE06 single point with band energies (8 atoms, 60 k-points, bands at 4 k-points): 65 s on 16 vCPUs (AMD EPYC).", "Our DFT code, r²SCAN single point with band energies (8 atoms, 5×5×5 k-mesh, bands at 4 k-points): 13 s on 4 vCPUs (AMD EPYC).", "Our DFT code, r²SCAN DFPT Γ-point phonons, permittivity and Born charges with their ground state (8 atoms, 80 k-points, further k-points of its own for the field's response): 46 s on 16 vCPUs (AMD EPYC).", "pydefect, finite-size charge corrections, 14 runs: 1 to 3 s each on 4 vCPUs (AMD EPYC), summing to 25 s.", "Its runs, timed or not, include those on the perfect crystal, and the semilocal search for the defect's structures."]}}